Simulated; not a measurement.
{"formula": "CsAuBr3", "space_group": "I4/mmm", "property": "the gap in a hybrid whose share of exact exchange follows the crystal's screening", "method": {"name": "a dielectric-dependent hybrid, starting from the crystal as relaxed in r²SCAN+rVV10", "program": "dft", "run_in": "DD-r²SCANH", "by_quantity": ["band gap: DD-r²SCANH; without spin–orbit coupling, which may invert its bands"], "in_general": "DD-r²SCANH is r²SCAN with a share 1/ε∞ of exact exchange at every range. Elements beyond Ni bring spin–orbit coupling, except beside some lanthanides. Zero-point motion, narrowing wide gaps by up to 1 eV, is omitted. Allowing for both, over 39 solids (Riemelmoser et al., 2026, Nat. Commun. 17, 8323) its mean error was 0.1 eV for gaps under 4.5 eV and 0.4 above. HSE06 rivals it only below 2 eV. The DFT code gives the permittivity and the levels, and our own scripts find the band edges among them.", "caveats": ["This hybrid has no fitted number, but its authors chose r²SCAN as its base by agreement with measured band gaps, and this crystal may have been among those compared."]}, "caution": "Some of these results are doubtful; see the notes after them.", "values": {"band_gap_by_DD-r²SCANH_in_eV": null, "excess_of_the_least_direct_gap_over_the_band_gap_by_DD-r²SCANH_in_eV": null, "electronic_permittivity_by_r²SCAN": 12.51}, "structure": {"cell": {"a": 7.677, "c": 11.26}, "sites": [["Cs", "4d", 0, 0.5, 0.25], ["Au", "2a", 0, 0, 0], ["Au", "2b", 0, 0, 0.5], ["Br", "4e", 0, 0, 0.2174], ["Br", "8h", 0.2704, 0.2704, 0]], "relaxed_in": "r²SCAN+rVV10", "starting_structure": "a calculated one from the Materials Project"}, "notes_on_the_results": {"notes": ["The DFT code calculated the crystal as relaxed in r²SCAN+rVV10, with no atom moved, in the dielectric-dependent hybrid DD-r²SCANH, which here is r²SCAN with 8.0% exact exchange at every range.", "That share is the inverse of the electronic permittivity, which by perturbation theory in r²SCAN is 12.5, the mean of the principal values 4.2, 16.7 and 16.7. One share is a rough description of screening that differs so much by direction.", "Band gap in DD-r²SCANH, without spin–orbit coupling: 0.68 eV, indirect, from a point near k = (0.4, 0, 0) to a point near k = (0.49, 0, 0.08). At their nearest, the two edges' k-points lie 0.09 Å⁻¹ apart. The least direct gap is 0.72 eV, at a point near k = (0.45, 0, 0.03). Here k is in the reciprocal axes of the conventional cell.", "The gap with the coupling isn't given. With the coupling, r²SCAN's gap is 0.41 eV, but it may be one between inverted bands, which this hybrid would misjudge. In an ordinary gap the coupling makes about the same change in r²SCAN and in the hybrid, and that couldn't be shown here."], "on_the_method": {"caveats": ["The gap with the coupling isn't given. With the coupling, r²SCAN's gap is 0.41 eV, but it may be one between inverted bands, which this hybrid would misjudge."]}}, "run_times": {"this_calculation": ["r²SCAN DFPT permittivity and Born charges with their ground state (10 atoms, 5×5×5 k-mesh, 14×14×14 k-mesh for the density and further k-points of its own for the field's response): 69 s on 16 vCPUs (AMD EPYC).", "r²SCAN-based global hybrid single point (10 atoms, 75 k-points): 38 s on 16 vCPUs (AMD EPYC).", "r²SCAN-based global hybrid single point with band energies (10 atoms, 75 k-points, bands at 3 k-points): 69 s on 16 vCPUs (AMD EPYC).", "r²SCAN+SOC single point with band energies (10 atoms, 75 k-points, with a search for the band edges over many further k-points): 71 s on 16 vCPUs (AMD EPYC).", "Together these used 66 vCPU-minutes."]}}